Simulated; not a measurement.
{"step": "AlH3(N(CH3)3)* → AlH2(N(CH3)3)* + H*", "covered_by": "dmap*, 4 in the cell, or 2.2 a nm²", "abbreviations": {"dmap": "1-dimethylamino-2-propoxide, C5H12NO"}, "face": "θ-CuAl₂(001)", "about": "Part of a network of reactions for the thermal atomic layer deposition of CuAl2 on itself. The slab was cut from the crystal at rev-vdW-DF2's lattice (a = 6.044, c = 4.870 Å), and is 7.1 Å thick, with its lowest 55% of atoms held and Al outermost. In rev-vdW-DF2 it had the lowest surface energy of 29 endings of 9 low-index faces that aren't polar, each in its smallest cell, at chemical potentials midway between those of the film's equilibria with its two neighbouring solids. In rev-vdW-DF2's tests of this slab with Cl, CO and an adatom, a finer k-mesh than the energies' moved an energy of adsorption by up to 0.07 eV (5.8%), a wider cell (where the site was the same) by 0.02 eV (1.8%), and more held layers by 0.10 eV (8.0%), where the percentages are of those energies' mean size. The film is taken to be this form of the crystal, though it may grow in another, or be amorphous.", "method": "Plane-wave PAW DFT in our DFT code. rev-vdW-DF2 made the structures and vibrations, from starts that learned potentials proposed, and r²SCAN+rVV10, optB88-vdW and RPBE are single points on those structures. optB88-vdW is close kin to rev-vdW-DF2, so their agreement shows little. RPBE has no dispersion, so it binds large fragments too weakly, to the slab and to each other. A star marks what is adsorbed. Energies are electronic, with no zero-point energy unless they say so. PET-MAD ran with D3 dispersion. The slab is Al80Cu30, with its lowest 60 atoms held, in a cell of 1.83 nm² by 27.5 Å, with a dipole correction. Its k-mesh is 2×2 shifted for structures and 3×3 for energies, which are extrapolated from a Gaussian smearing of 0.2 eV. Each energy had a search for lower electronic states. rev-vdW-DF2's also tested for a magnet, and the other methods have spin only where it found one. In a bond or a structure the slab's atoms are marked (s) and the layer's (l), and z is from the slab's highest atom under the layer alone. Atoms count as bonded within 1.22 times the sum of their covalent radii plus 0.1 Å, and hollows of different stacking aren't told apart. Wavenumbers are with the slab held still, so by the reduced mass the stretch of a bond to one of its atoms is too low, by up to about half where that atom is much the lighter. The layer is held still too, so the stretch of a heavy atom's bond to one of its light atoms can be several times too low. The layer's copies are spectators, and whatever the equation names is added to them. Every structure has that same count, which stay whole on the slab but are arranged anew, and its energy is taken against the layer alone, as its own search arranged it, which needn't be the lowest way. What is added can squeeze the spectators into the rest of a small cell, which can cost more than on a wide face at this coverage. Only a metal atom that is added, bare or in a complex, may bond to spectators, and not if one of its ligands is their like. Any other bond to one counts as another species, and so as another step. Whether such a layer would form, or last at a process's temperature, isn't tested here. Each reactant and product is at its lowest found, in a cell of its own with the whole layer. But AlH3(N(CH3)3)* was sought by landing the free molecule, so a lower form may lie behind a barrier. A path may pass through such a form, and the values still count from the given one.", "the_layer_alone_in_rev-vdW-DF2": {"copies_by_their_bonds": {"N to 1 Al; O to 2 Al": 2, "O to 2 Al": 1, "N to 1 Al; O to 1 Al": 1}, "it_rebuilds_the_face": "It moves atoms of the slab by up to about 0.8 Å."}, "search": "The learned potential PET-MAD began 18 scans and 40 guesses with the bonds half made, tried tops in 64 further arrangements of the spectators, and refined the lowest. DFT tried 3 of its lowest paths, and a lower one may exist. Moves between sites, of the spectators too, are taken to be faster than the step.", "known_errors": ["Against 15 barriers of small molecules on Ru, Rh, Ir and NiAl, derived from measurements (three are those of functionals that match molecular beams, one of them RPBE), the mean absolute error was 0.41 eV (46% of the mean size) in rev-vdW-DF2, 0.50 (55%) in r²SCAN+rVV10, 0.35 (39%) in optB88-vdW and 0.16 (18%) in RPBE. On average rev-vdW-DF2 put the 7 from the gas 0.56 eV (77%) too low, the 5 splittings on the surface 0.29 eV (31%) too low and the 3 recombinations 0.28 eV (22%) too high. In rev-vdW-DF2, 29 differences between them of over 0.2 eV (0.87 on average) were 58% off, and 86% had the right sign. So rev-vdW-DF2 missed our pass mark (0.2 eV and 25%, with differences under 50% off and 85% right in sign). RPBE met it. Trends between faces are barely tested. No measured case had a halogen, a precursor or a large ligand, or was on Mo or a silicide.", "In all 26 whole reactions that were checked against tabulated enthalpies (of metal halides, carbonyls and RuO₄), all four methods put the way from the gaseous precursor to the film too far uphill, by a mean 1.6 to 1.9 eV a molecule (47% to 57% of the mean size). Their spread doesn't show this error, and how it's shared among the steps is unknown.", "That check is of clean faces. Among spectators only two values were checked, water's binding among O on Ru and CO's barrier to burning among O on Rh (with 0.44 of a layer, against the measured 0.5), and the mean absolute error was 0.18 eV (20% of the mean size) in rev-vdW-DF2, 0.33 (37%) in r²SCAN+rVV10, 0.18 (21%) in optB88-vdW and 0.27 (30%) in RPBE. These are too few for a pass.", "A lower arrangement may exist. A fragment that is no step's reactant has seldom had such a start.", "Of 161 random states and tops on covered faces, a search twice as long from another seed found one lower by over 0.1 eV for 29 (18%), by 1.12 eV at most, and only a higher one for 25. It found one for 1 of the 2 that had none.", "In 14 random cases with no spin in the narrower cells, VASP's r²SCAN+rVV10 gave the saddles' heights over their two ends within 0.008 eV of this program's on average (1.0% of their mean size), and 0.04 eV at worst."], "outcome": "The top is a saddle that was converged on DFT's forces, with a negative curvature along its mode. DFT relaxations from its two sides gave the structures before and after it. Those could stop at 0.05 eV/Å, so either may be a shelf and no true minimum.", "top_above_the_reactants_eV": {"covered": {"rev-vdW-DF2": 0.58, "r²SCAN+rVV10": 0.7, "optB88-vdW": 0.61, "RPBE": 0.6, "range": "0.12 eV, 19% of their mean size (0.12 eV without RPBE)"}, "clean": {"rev-vdW-DF2": 0.65, "r²SCAN+rVV10": 0.64, "optB88-vdW": 0.69, "RPBE": 0.66}}, "top_above_the_free_molecule_eV": {"covered": {"rev-vdW-DF2": -0.4, "r²SCAN+rVV10": -0.55, "optB88-vdW": -0.42, "RPBE": 1.18, "range": "1.73 eV, 271% of their mean size (0.15 eV without RPBE)", "signs": "differ, but only by RPBE's"}, "clean": {"rev-vdW-DF2": -1.1, "r²SCAN+rVV10": -1.36, "optB88-vdW": -1.04, "RPBE": -0.39}}, "rise_of_the_top_from_the_clean_face_eV": {"rev-vdW-DF2": 0.7, "r²SCAN+rVV10": 0.81, "optB88-vdW": 0.61, "RPBE": 1.56, "range": "0.95 eV, 103% of their mean size (0.20 eV without RPBE)", "signs": "agree"}, "entrance": "PET-MAD pressed the molecule through the layer onto the slab and lifted it off in several ways, and DFT relaxed only the highest point of the lowest one or two, with the height of its centre held and springs that keep its bonds from stretching far, which can raise it. A point whose layer then moved by over 0.8 Å is passed over, so the easiest way in may be lower. It lay 6.5 Å from the slab, and at -0.17 eV against the free molecule in rev-vdW-DF2. So no clear barrier over the gas was seen, but the potential may hide one further in. The layer moved by up to 0.7 Å in that relaxation, so a point further in may lie higher.", "rates": {"about": "By transition-state theory, at kT/h over the highest in free energy of the top and the two sides, with no tunnelling, diffusion or count of equivalent paths. Where two fragments meet, a constant is per site, and is to be multiplied by both coverages. The adsorbate's atoms vibrate harmonically on a rigid slab, with imaginary modes and those under 50 cm⁻¹ raised to that, which understates the entropy of what is loosely bound. They leave out the layer's own vibrations and the entropy of its arrangements. The products apart have no energy here, so no rise to them is counted.", "°C": [200, 300, 400], "forward": {"rev-vdW-DF2_zero_point_change_to_the_top_eV": -0.11, "rev-vdW-DF2_prefactor_over_the_top_at_300_°C_per_s": "4.5e+12", "log10_rate_constant_per_s": {"rev-vdW-DF2": [7.5, 8.5, 9.1], "r²SCAN+rVV10": [6.3, 7.5, 8.3], "optB88-vdW": [7.3, 8.3, 9.0], "RPBE": [7.3, 8.3, 9.0], "range": [1.2, 1.0, 0.8], "range_without_RPBE": [1.2, 1.0, 0.8]}}, "from_the_gas": {"about": "Of an ideal gas that is trapped at every collision, and then either leaves or takes this step, on 15 sites a nm². It assumes a free way to where the path begins, which may be a ready hole in the layer, so the real chance may be orders of magnitude lower.", "collisions_per_site_and_s_at_10_Pa": [8600.0, 7800.0, 7200.0], "log10_chance_per_collision_if_the_way_in_is_free": {"rev-vdW-DF2": [-1.2, -1.9, -2.4], "r²SCAN+rVV10": [-0.1, -0.7, -1.2], "optB88-vdW": [-1.0, -1.7, -2.2], "RPBE": [-17.9, -15.7, -14.1], "range": [17.8, 15.0, 12.9], "range_without_RPBE": [1.1, 1.2, 1.2]}}}, "in_rev-vdW-DF2": {"apart": {"AlH3(N(CH3)3)*": "Al to 4 Al and 1 Cu; H to 1 Al (×3); Al to a spectator's O", "H*": "H to 1 Al"}, "along_the_path": {"before": {"eV_against_the_top_on_the_structures_mesh": -0.63, "parting_Al1–H17_Å": 1.75, "bonded": "Al to 4 Al and 1 Cu; H to 1 Al (×3); Al to a spectator's O"}, "top": {"eV_against_the_top_on_the_structures_mesh": 0.0, "parting_Al1–H17_Å": 2.77, "bonded": "Al to 4 Al and 1 Cu; H to 1 Al (×2); H to 2 Al; Al to a spectator's O"}, "after": {"eV_against_the_top_on_the_structures_mesh": -0.26, "parting_Al1–H17_Å": 3.19, "bonded": "Al to 4 Al and 1 Cu; H to 1 Al (×2); H to 2 Al; Al to a spectator's O"}}, "at_the_top": {"bonds_to_the_slab_Å": {"Al1–Cu(s)": [2.62], "Al1–Al(s)": [2.73, 2.82, 2.84, 2.87], "H15–Al(s)": [1.78], "H16–Al(s)": [1.84], "H17–Al(s)": [1.83, 1.91]}, "own_bonds_Å": {"Al1–N6": 2.38, "C2–N6": 1.47, "N6–C7": 1.48, "N6–C11": 1.48, "Al1–H15": 1.8, "Al1–H16": 1.78}, "bader_charge_e": -0.68, "bader_charges_e": {"Al1": 1.8, "C2": 0.31, "N6": -1.05, "C7": 0.28, "C11": 0.28}, "work_function_eV": {"the_layer_alone": 2.15, "with_it": 1.71}, "wavenumbers_cm-1": "52 67 85 117 177 186 227 260 278 293 308 339 381 414 433 445 463 680 691 802 986 996 1000 1030 1060 1078 1082 1116 1181 1192 1193 1228 1231 1378 1381 1414 1418 1428 1431 1437 1455 1458 2872 2876 2886 2957 2985 2992 3017 3027 3051", "to_the_nearest_spectators_Å": ["Al1–O(l) 1.91", "H16–H(l) 2.12", "H9–H(l) 2.14"], "structure_Å": "Al1 0.00 0.00 1.32; C2 -0.03 -0.11 4.71; H3 0.17 -1.19 4.65; H4 0.92 0.44 4.74; H5 -0.58 0.10 5.64; N6 -0.83 0.30 3.54; C7 -2.10 -0.44 3.59; H8 -2.66 -0.19 4.51; H9 -2.69 -0.19 2.70; H10 -1.90 -1.52 3.56; C11 -1.09 1.75 3.62; H12 -1.68 1.99 4.53; H13 -1.64 2.07 2.72; H14 -0.14 2.30 3.64; H15 -0.81 -1.61 1.44; H16 0.81 1.58 1.39; H17 -2.72 -0.06 0.83; Cu(s) 0.06 -0.06 -1.30; Al(s) -1.92 1.25 -0.17; Al(s) 1.45 1.82 -0.32; Al(s) -1.18 -2.02 -0.25; Al(s) 1.96 -1.35 -0.28; Al(s) -3.67 -1.01 -0.53; O(l) 1.68 -0.87 1.58; H(l) 2.07 3.20 1.93; H(l) -4.64 0.68 2.53"}}, "notes": ["Some of the clean face's values are from a cell of another width.", "In RPBE the reactant lies above the free molecule at this structure, so barriers and rates from that state mean little there."], "doubts": ["Some of these results are doubtful; see the notes after them."], "notes_on_the_results": {"doubts": ["AlH3(N(CH3)3)*, with the layer, moves an atom of the slab by about 0.87 Å, so it doesn't simply lie on the face as that was cut.", "H*, with the layer, moves an atom of the slab by about 0.82 Å, so it doesn't simply lie on the face as that was cut.", "On a rigid slab the saddle has no imaginary mode, so its lowest one is left out of the rates.", "The top, with the layer, moves an atom of the slab by about 0.89 Å, so it doesn't simply lie on the face as that was cut."]}, "run_times": ["a search for a fragment's layers with the learned potential PET-MAD (300 atoms): 11,188 s on 16 vCPUs (AMD EPYC).", "anneals by molecular dynamics, and relaxations with a learned potential, and not DFT (186 atoms): 157 s on one shared H100.", "relaxations with a learned potential, and not DFT (186 atoms): 2 s on one shared H100.", "rev-vdW-DF2 relaxation of a slab in our DFT code, 4 runs (186 atoms): 207 to 376 s each on 16 vCPUs (AMD EPYC).", "rev-vdW-DF2 single point on a slab in our DFT code, with a search for lower electronic states, 2 runs (186 atoms): 115 to 308 s each on 16 vCPUs (AMD EPYC, Intel Xeon).", "a search for a fragment's poses with the learned potential PET-MAD (127 atoms): 2,120 s on 16 vCPUs (Intel Xeon).", "a search for a step's saddles with the learned potential PET-MAD, 2 runs (127 to 203 atoms): 2,092 to 3,174 s each on 16 vCPUs (AMD EPYC).", "a search for a fragment's poses among spectators with the learned potential PET-MAD (203 atoms): 2,915 s on 16 vCPUs (Intel Xeon).", "rev-vdW-DF2 search for a saddle and its ends in our DFT code, with the learned potential PET-MAD choosing the steps (203 atoms): 1,320 s on 16 vCPUs (AMD EPYC).", "r²SCAN+rVV10 single point on a slab in our DFT code, with a search for lower electronic states (186 atoms): 252 s on 16 vCPUs (AMD EPYC).", "optB88-vdW single point on a slab in our DFT code, with a search for lower electronic states (186 atoms): 106 s on 16 vCPUs (AMD EPYC).", "RPBE single point on a slab in our DFT code, with a search for lower electronic states (186 atoms): 84 s on 16 vCPUs (AMD EPYC).", "rev-vdW-DF2 single point on a slab in our DFT code, with a search for lower electronic states (203 atoms): 237 s on 32 vCPUs (AMD EPYC).", "r²SCAN+rVV10 single point on a slab in our DFT code, with a search for lower electronic states (203 atoms): 543 s on 32 vCPUs (Intel Xeon).", "optB88-vdW single point on a slab in our DFT code, with a search for lower electronic states (203 atoms): 133 s on 32 vCPUs (Intel Xeon).", "RPBE single point on a slab in our DFT code, with a search for lower electronic states (203 atoms): 64 s on 32 vCPUs (Intel Xeon).", "rev-vdW-DF2 force constants of an adsorbate by finite differences in our DFT code, 3 runs (203 atoms): 1,123 to 1,856 s each on 16 vCPUs (AMD EPYC, Intel Xeon)."]}